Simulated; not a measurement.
{"formula": "C11H8F7N2O3PS", "space_group": "Pc", "property": "effective masses", "method": {"name": "r²SCAN+rVV10 without spin–orbit coupling or phonons, as the bare bands' conductivity masses, averaged over each edge's carriers at 300 K", "program": "The DFT code and BoltzTraP2 26.3.1"}, "notes": ["A carrier's mass is the harmonic mean over directions.", "The distance to the next band is the least at one k-point, among the states within 0.1 eV of the edge.", "A density-of-states mass gives the effective density of states at 300 K, and can lie under the conductivity mass where a band isn't parabolic.", "Values are capped at 50 mₑ. A heavier mass is only rough, and the interpolation's noise can make it far too light.", "Coordinates of k are in the reciprocal axes of the conventional cell.", "The remaining notes are on the crystal's structure and ground state.", "In a crystal of molecules, the gap in r²SCAN+rVV10 was typically 35 to 45% narrower than by G₀W₀ in our tests."], "caution": "Some of these results are doubtful; see the notes after them.", "structure": {"cell": {"a": 8.552, "b": 7.713, "c": 11.219, "beta": 113.69}, "sites": [["C", "2a", 0, 0.0118, 0], ["C", "2a", 0.0019, 0.1647, 0.9369], ["C", "2a", 0.0915, 0.4448, 0.9126], ["C", "2a", 0.1996, 0.4156, 0.4557], ["C", "2a", 0.2367, 0.3017, 0.1156], ["C", "2a", 0.3309, 0.4196, 0.5792], ["C", "2a", 0.3477, 0.4389, 0.1601], ["C", "2a", 0.5096, 0.1809, 0.9121], ["C", "2a", 0.7831, 0.0871, 0.2976], ["C", "2a", 0.7919, 0.0701, 0.7418], ["C", "2a", 0.8859, 0.1152, 0.4278], ["H", "2a", 0.0836, -0.0096, 0.101], ["H", "2a", 0.1827, 0.3062, 0.3915], ["H", "2a", 0.2437, 0.1875, 0.1733], ["H", "2a", 0.4187, 0.3119, 0.6101], ["H", "2a", 0.447, 0.4313, 0.2574], ["H", "2a", 0.6935, 0.1838, 0.2398], ["H", "2a", 0.7117, 0.1028, 0.6422], ["H", "2a", 0.8775, 0.2361, 0.4738], ["P", "2a", 0.9151, 0.42, 0.7508], ["O", "2a", 0.2273, -0.0022, 0.3167], ["O", "2a", 0.3924, -0.0012, 0.5525], ["O", "2a", 0.4979, 0.1562, 0.4101], ["N", "2a", 0.1133, 0.3071, 0.9931], ["N", "2a", 0.8985, 0.1943, 0.8126], ["S", "2a", 0.3939, 0.0156, 0.424], ["F", "2a", 0.0455, 0.341, 0.6924], ["F", "2a", 0.4284, 0.3247, 0.9225], ["F", "2a", 0.5242, 0.1869, 0.7982], ["F", "2a", 0.6674, 0.1845, 0.0069], ["F", "2a", 0.7584, 0.3774, 0.6175], ["F", "2a", 0.7817, 0.486, 0.8117], ["F", "2a", 0.9377, 0.3888, 0.2056]], "relaxed_in": "r²SCAN+rVV10", "starting_structure": "a measured one from the Crystallography Open Database"}, "values": {"electron_mass_mₑ": 26, "electron_masses_by_direction_mₑ": {"along c": 14, "along b": 27, "normal to the bc plane": "over 50"}, "electron_density_of_states_mass_mₑ": 13, "effective_density_of_conduction_states_at_300_K_per_cm3": 1.1e+21, "conduction_bottom_at": "zone-boundary point k = (0, 0.5, 0)", "distance_to_the_next_conduction_band_eV": 0.0, "hole_mass_mₑ": "over 50", "hole_masses_by_direction_mₑ": {"at 8° from the normal to the bc plane": "over 50", "at 8° from c": "over 50", "along b": "over 50"}, "hole_density_of_states_mass_mₑ": 29, "effective_density_of_valence_states_at_300_K_per_cm3": 3.9e+21, "valence_top_at": "zone-boundary point k = (0, 0.5, 0)", "distance_to_the_next_valence_band_eV": 0.0}, "ground_state": {"method": "r²SCAN+rVV10", "program": "dft", "energy_above_hull_meV_per_atom": 275, "magnetic_order": "none"}, "notes_on_the_results": {"notes": ["Electrons, whose edge lies at the zone-boundary point k = (0, 0.5, 0): 14.0 mₑ along c, 27.0 along b and 140 normal to the bc plane, with a harmonic mean of 25.9. Their density-of-states mass, with all bands and valleys, is 12.6 mₑ. At the edge's own wavevector, the next band lies 0.10 eV higher. Among the states within 0.1 eV of the edge, that vertical distance falls to zero.", "Holes, whose edge lies at the zone-boundary point k = (0, 0.5, 0): 190 mₑ at 8° from the normal to the bc plane, 1500 at 8° from c and 2100 along b, with a harmonic mean of 480. Their density-of-states mass, with all bands and valleys, is 28.8 mₑ. At the edge's own wavevector, the next band lies 0.01 eV lower. Among the states within 0.1 eV of the edge, that vertical distance falls to zero.", "A check of the slopes at some points suggests that the interpolation makes the electrons about 8% too heavy.", "The remaining notes are on the crystal's structure and ground state.", "Its volume ends 5% smaller than in the measured structure from which it began. The calculation leaves out thermal and zero-point expansion."], "on_the_method": {"known_error": "We have no test on crystals of molecules or on bands as narrow as its electrons' and holes', whose masses depend strongly on the functional, and whose real carriers often hop as small polarons."}}, "run_times": {"this_property": ["r²SCAN+rVV10 single point with band energies, 4 runs (66 atoms, 18 k-points): from 31 s (bands at 28 k-points) to 3.9 min (bands at 320 k-points) on 16 vCPUs (Intel Xeon), summing to 9.1 min.", "BoltzTraP2, band interpolation and Boltzmann transport (66 atoms, 4 bands, 90 irreducible k-points): 3 s on 4 vCPUs (Intel Xeon).", "Together these used 2.4 vCPU-hours."]}}